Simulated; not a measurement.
{"formula": "Sc6InS4", "space_group": "Cmcm", "property": "phonon-limited electrical resistivity", "method": {"name": "Harmonic phonons and their coupling to the electrons by linear response in r²SCAN, without spin–orbit coupling, and then the Boltzmann equation, whose result our own script scales to the converged plasma energy", "program": "dft", "known_error": "In our tests it gave 0.35 to 1.6 times the measured resistivities of 37 compounds, and typically 0.85 times."}, "notes": ["The mesh of phonons stands for a supercell 11 Å wide. The electrons' smearing of 0.4 eV, with which the phonons were calculated, can hide a weak charge-density wave. For the sums over the Fermi surface, the phonons and their coupling were interpolated onto a much denser mesh.", "The resistivity that is given without an axis is the inverse of the conductivity's mean over directions, the mean free path is a mean too, and the plasma energy a root mean square.", "In our tests on 20 superconductors, λ in r²SCAN was typically 1.5 times the value inferred from experiment."], "structure": {"cell": {"a": 3.685, "b": 12.318, "c": 18.866}, "sites": [["Sc", "4a", 0, 0, 0], ["Sc", "4c", 0, 0.1438, 0.25], ["Sc", "8f", 0, 0.2731, 0.5849], ["Sc", "8f", 0, 0.4599, 0.1586], ["In", "4c", 0, 0.8305, 0.25], ["S", "8f", 0, 0.0915, 0.1214], ["S", "8f", 0, 0.3617, 0.0403]], "relaxed_in": "r²SCAN", "starting_structure": "a guess, made by putting other elements into another crystal's structure, and relaxing or resizing it with learned potentials"}, "values": {"resistivity_300K_microohm_cm": 96, "resistivity_by_axis_300K_microohm_cm": {"a": 73, "b": 86, "c": 170}, "resistivity_rise_300K_percent_per_K": 0.37, "resistivity_77K_microohm_cm": 14, "resistivity_of_8nm_wire_along_best_of_three_axes_300K_microohm_cm": 91, "current_weighted_mean_free_path_300K_nm": 3.6, "drude_lifetime_300K_fs": 11, "electronic_thermal_conductivity_by_wiedemann_franz_300K_W_per_m_K": 7.6, "plasma_energy_eV": 2.2, "plasma_energy_by_axis_eV": {"a": 2.6, "b": 2.3, "c": 1.5}, "root_mean_square_fermi_speed_1e6_m_per_s": 0.26, "states_of_both_spins_at_fermi_level_per_eV_per_atom": 0.51, "electron_phonon_coupling_lambda": 0.38, "transport_electron_phonon_coupling": 0.41, "phonon_energy_below_which_half_of_the_transport_coupling_lies_meV": 19, "phonon_energy_below_which_half_of_the_resistivity_at_77K_lies_meV": 16}, "ground_state": {"method": "r²SCAN", "program": "dft", "energy_above_hull_meV_per_atom": 0, "magnetic_order": "none"}, "notes_on_the_results": {"notes": ["In μΩ cm, the resistivity is 1207 times the transport coupling, λ_tr, over the square of the plasma energy in eV, times 0.94 for how fully 300 K excites the phonons, and times 0.97 for the rest: the current favours the states that scatter least, and the bands change within kT of the Fermi level. The rise with temperature and the value at 77 K are by Ziman's formula, which at 77 K lay 10 to 80% above the full Boltzmann equation in our tests.", "The wire is a square one along a, the best of three directions at right angles, whose walls scatter every electron diffusely. Wires in other directions may differ: in our two tests on cubic metals, they gave up to 7% more in NiAl, and about twice as much in ReO₃.", "The mean free path isn't scaled to the converged plasma energy, and its convergence with the mesh for the Fermi surface wasn't checked. With an eighth of the points on the mesh for the Fermi surface, the resistivity comes out 9% higher, and changes by up to 15% along single directions, and the wire's differs by 17%. That is usually mostly the coarser mesh's own error, and no error bar. The full mesh's density of states is within 3% of the converged one. The phonons' own mesh wasn't refined. The phonons were calculated directly at none of the wavevectors that would double the primitive cell, so an instability there could be missed."]}, "run_times": {"this_property": ["r²SCAN single point (22 atoms, 20 k-points): 18 s on 4 vCPUs (Intel Xeon).", "r²SCAN single point (22 atoms, 216 k-points): 15 s on 16 vCPUs (AMD EPYC).", "r²SCAN relaxation (22 atoms, 80 k-points, 2 steps): 8 s on 16 vCPUs (AMD EPYC).", "r²SCAN DFPT electron–phonon coupling with its ground state, Boltzmann resistivity and Eliashberg equations (22 atoms, 135 k-points, 5-point q-mesh, 2,560-point fine k- and q-mesh): 15 h on 60 vCPUs (Intel Xeon).", "Together these used 874 vCPU-hours."]}}